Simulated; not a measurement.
{"formula": "NaCu3F8", "space_group": "C2/m", "property": "orbital make-up of the electronic states", "method": {"name": "r²SCAN, with Löwdin's projections of the states", "program": "our DFT code", "known_error": "In our tests on 61 crystals, our DFT code and VASP agreed within 0.05 eV on a centre and 1 point on a share nine times in ten, but another choice of orbitals often changes a share by 10 to 60% of itself, and typically moves a centre by 0.1 eV, or by 0.3 for an early metal's d and 0.7 for a metal's p."}, "notes": ["Our DFT code projects the states on free atoms' orbitals, made orthogonal by Löwdin's method, and our own script averages over energy, so counts and shares are approximate.", "A shell's centre is the mean energy of the middle 80% of its filled states, over all its element's atoms, and its marks are the means around their 10% and 90% points. Its count includes its share of the bonds, so a formally empty shell has one too.", "What a shell has below the lowest energy that is counted, as in the 2s bands of N, O and F, is left out, so its count can be short.", "Energies are from the valence-band top, and states are counted down to −12 eV. A shell may have gaps between its marks, so its centre is a mean and needn't be a level. Weight in a distant band can pull a mark far out, and the centre too.", "The shares of the highest filled and the lowest empty state are means over any states that are degenerate with them. Those within 0.3 eV can differ, since a flatter band nearby can outweigh that state.", "The rest of the states lies in shells that aren't named, such as most elements' outer s, or in no orbital, as between the atoms. Most metals' empty p shells aren't projected on, so their neighbours' counts and shares take in part of that weight.", "The remaining notes are on the crystal's structure and ground state.", "r²SCAN can choose the wrong magnetic order, or give one to a crystal that really has none."], "caution": "The crystal's structure or ground state is in some doubt; see the notes after the results.", "structure": {"cell": {"a": 9.249, "b": 6.344, "c": 4.744, "beta": 93.27}, "sites": [["Na", "2a", 0, 0, 0], ["Cu", "2b", 0, 0.5, 0], ["Cu", "4f", 0.25, 0.25, 0.5], ["F", "4i", 0.3466, 0, 0.2515], ["F", "4i", 0.1588, 0, 0.6364], ["F", "8j", 0.097, 0.2822, 0.2167]], "relaxed_in": "r²SCAN", "starting_structure": "a calculated one from the Alexandria database"}, "values": {"filled_shells": {"Cu 3d": {"electrons_per_atom": 9.0, "centre_eV": -3.13, "lower_mark_eV": -6.1, "upper_mark_eV": -1.2}, "F 2p": {"electrons_per_atom": 5.7, "centre_eV": -4.27, "lower_mark_eV": -6.4, "upper_mark_eV": -2.2}}, "shares_within_0.3_eV_of_the_valence_band_top_percent": {"Cu 3d": 72, "F 2p": 26, "the rest": 2}, "shares_within_0.3_eV_of_the_conduction_band_bottom_percent": {"Cu 3d": 64, "F 2p": 34, "the rest": 3}, "shares_of_the_highest_filled_state_percent": {"Cu 3d": 68, "F 2p": 30, "the rest": 1}, "shares_of_the_lowest_empty_state_percent": {"Cu 3d": 67, "F 2p": 30, "the rest": 3}}, "ground_state": {"method": "r²SCAN", "program": "our DFT code", "energy_above_hull_meV_per_atom": 0, "magnetic_order": "antiferromagnetic"}, "notes_on_the_results": {"notes": ["The remaining notes are on the crystal's structure and ground state.", "The crystal's relaxation moved far from the starting structure.", "Without a U, the gap in r²SCAN of a compound with moments on an open d shell can be several times too narrow."]}, "run_times": {"this_property": ["Our DFT code, r²SCAN single point with density of states (24 atoms, 210 k-points, 792-point k-mesh for the density of states, spin-polarised): 3.7 min on 16 vCPUs (Intel Xeon)."]}}